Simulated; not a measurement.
{"film": "amorphous In–Ga–Zn oxide (In:Ga:Zn = 4:1:1)", "defect": "a doubly ionised oxygen vacancy", "series": "Oxygen vacancies in whole cells of amorphous In–Ga–Zn oxides, from film to film", "method": "Plane-wave PAW DFT in our DFT code, at the one k-point (¼, ¼, ¼) and at the film's own fixed lattice. r²SCAN found the structures, with the middle of a smooth cutoff at 330 eV in the searches and then at 540 eV. HSE06, DD-PBE0 and HISS are single points at those structures, at 510 eV. DD-PBE0 has 1/ε∞ = 0.257 of exact exchange, by the film's calculated ε∞, and HISS is a double range-separated hybrid. An even number of electrons was relaxed without spin, and then tested for a lower magnetic state in r²SCAN, but not in the hybrids. \"HSE06, relaxed\" has each structure converged again in HSE06. The search alone was at the k-point (½, ½, ½). A site is named by the metals about its O in the perfect film. A vacancy's site is the O's place that is left over when all O are matched to those by the least movement. The vacancy was relaxed at every O, and again with each near O halfway into it. Further starts came from a learned potential, which relaxed nine hard shakes at every O, and annealed the 16 lowest sites for 16 ps at up to 900 K. The neutral vacancy was relaxed at every O and about the lowest ionised forms, with metals drawn together, but had no anneal of its own, which may raise the level. A neutral form counts only if it keeps its electrons, though one that gives them to the conduction band may lie lower. A minimum or a hop wasn't kept if its atoms that move over 0.5 Å (16 or more, for a neutral form) form a chain across the cell, and so join their own images. A glass can relax for good when it's disturbed. So at low or limiting minima the defect was undone and the film relaxed, and any gain of over 0.05 eV was added back there, and at each minimum that is nearer to that film than to the first. That test can miss a gain, so a low site may still owe some of its depth to one. It can also find a gain that a form hadn't taken, which puts that form too high. A vacancy's O was put back in its own place and in other holes, 24 of them for the lowest sites. A minimum's chain across the cell was counted from the first film. But once the search had ended, up to two refused minima of charge +2 were tested further, if they lay over 0.05 eV under the lowest and had no chain as counted from a film that had relaxed for good. Each was kept if it stayed that low after more tests for a gain, and also after allowing for its change against plain vacancies in a cell four times as large. A gain that those tests found was also added back at any kept minimum that is nearer to its film than to every earlier one. The table's energies are r²SCAN single points at 540 eV on the search's structures. An O's lowest minimum may also be one that the search for hops came upon, and the low sites were searched hardest. The cell's lowest were relaxed again at 540 eV. A linear fit of ours, of the hybrids' energies to interatomic distances, then picked any further minima of charge +2 that a hybrid might put under the lowest, and up to three of those were converged too. One was passed over if it lay in another relaxed film, or if its own or a neighbour's undoing showed a gain in r²SCAN, or by that fit one of over half its depth in a hybrid. No value is the fit's. A formation energy has the Fermi level at the same method's conduction edge, with the atoms at rest, counts O from ½O₂ and H from ½H₂, and has Kumagai and Oba's correction for a charge's images, as the mean over the cell's converged structures at that charge. The level is the Fermi level at which the lowest forms that were found at the two charges tie, wherever they lie in the cell. It's counted from that edge, so one in the gap is negative. Lengths, charges and harmonic wavenumbers are r²SCAN's. In, Ga and Zn count as bonded to O within 2.65, 2.35 and 2.5 Å, and to H within 2.45, 2.2 and 2.25. A bond to O is broken or made if it passes that by 0.15 Å on both sides.", "film's_making": "The film is modelled by 7 cubic, periodic and stoichiometric cells of 174 atoms, with no surface and no hydrogen of their own. A learned potential cooled each from a melt, at 10 K/ps from 1,900 to 700 K, at no pressure. 1 more of this film's cells was dropped for beginning to crystallise. r²SCAN relaxed the cells to zero pressure, though a cube keeps a shear stress of about 1 GPa, and aged them: it put a vacancy (neutral, and +2) or a proton at each O, or a hydride beside each metal atom, relaxed, undid that and relaxed again, and kept any form that was over 0.04 eV lower with no O–O or metal–metal bond. A wider search can still find lower ones. A sputtered or ALD film isn't made so, and its structure may differ.", "known_errors": "In six cells of different compositions, r²SCAN's search for the ionised vacancy went on with more starts at every O, about 65% more hops and a longer anneal at 1,000 K, which lowered the lowest site in two, by 0.05 and 0.15 eV (2 and 10% of the long-range barrier). None of those cells was of lowered density. A minimum that is nearer to several relaxed films than to the first takes the greatest of their gains, which may be too much. At the search's own sites every method takes r²SCAN's gain, which the lowest has in about a third of the cells. Some of a site's depth in a hybrid may be a gain of the film's that r²SCAN lacks. The remaining tests were of defects at single sites in such films. Forms in five compositions were relaxed again in cells eight times as large, in r²SCAN at the lower cutoff and with no new search. Some bare vacancies then gave their electrons to the band, and fell by 0.4 to 1.5 eV (30% of r²SCAN's gap or more), so the small cell can hold forms that a film wouldn't. They were all three neutral ones whose filled level lay within 0.3 eV of the conduction edge, three of 13 from there to 0.7, and seven of nine at +1 within 0.6, but none of 13 deeper forms. With electrons kept at the defect, 39 levels moved by 0.05 eV (root mean square; 4% of that gap), and 81 formation energies by 0.06, but 20 others, in which more than five atoms move over 0.5 Å, by 0.18 (15%). At the same structures, 16 r²SCAN levels differed in VASP by 0.04 eV, and 40 formation energies by 0.07 (root mean squares; 3 and 5% of the gap). From each method's conduction edge, 29 levels lay on average 0.57 eV higher in r²SCAN than in the RPA with G₀W₀'s edge, and 0.40 higher in HSE06 (19 and 14% of G₀W₀'s gap). DD-PBE0's and HISS's differed from the RPA's by 2 and 5% of it (root mean squares), though their gaps are 17% wider.", "lab_check": "We found no measured thermodynamic level or formation energy of this defect in an amorphous film, so those and their trends with composition are unchecked. In crystalline ZnO, each method makes the vacancy deep, with no stable +1 charge, as is observed. Its filled level's depth there was 32% (1.0 eV) less than its absorption peak's energy in HSE06, which misses our bar of 0.8 eV, and 9 to 11% less in DD-PBE0 and HISS. With no bar set, 53 neutral vacancies' filled levels in amorphous InGaZnO₄ were compared with the mean optical depths of states in two sorts of transistor, which were put down to vacancies only by comparison with DFT. On average HSE06's were 17 and 31% too shallow, DD-PBE0's 36 and 13% too deep, and HISS's within 15%. HSE06's gap of amorphous InGaZnO₄ is 21% under measured ones, and DD-PBE0's and HISS's are 8 to 9% over.", "cell": {"name": "cell 4", "atoms": "In48 Ga12 Zn12 O102", "side_Å": 13.05, "film's_density_g/cm³": 6.37, "defects_per_cm³": "5e+20"}, "table_in_r²SCAN": {"columns": "the O that was taken out and its metals; after a plain relaxation, the O whose place is vacant, the furthest move of an atom in Å and the energy; and the energy of the lowest minimum that was found with the first O's place vacant. Energies are in eV, over the table's lowest.", "rows": ["72 In2GaZn 72 1.5 1.88 1.88", "73 In2Zn 141 2.8 0.82 none", "74 In3 74 0.6 0.88 0.65", "75 In3 74 2.1 0.65 none", "76 In3Ga 110 2.0 0.42 2.85", "77 In3Ga 141 2.0 0.82 1.13", "78 In2GaZn 78 1.2 1.08 0.91", "79 In3Zn 79 0.8 1.57 0.89", "80 In3Ga 169 2.2 1.17 1.08", "81 In4 81 0.9 1.98 1.23", "82 In2Ga 82 0.7 1.23 1.05", "83 In4 83 0.8 2.40 2.40", "84 In2Ga 84 0.5 1.69 1.44", "85 In2GaZn 85 1.4 0.38 0.20", "86 In2GaZn 86 1.5 1.58 1.58", "87 In2GaZn 87 0.9 0.67 0.46", "88 In3Ga 132 1.5 0.37 1.59", "90 In2Ga 110 2.5 0.42 none", "91 In3Zn 91 1.0 1.56 1.56", "92 InGaZn2 92 0.4 1.59 1.59", "93 In3 93 1.5 1.71 1.71", "94 In2GaZn 94 0.4 2.11 2.11", "95 In2Zn2 95 0.5 1.07 1.05", "96 In2GaZn 80 2.1 1.66 1.39", "97 In2Ga 97 0.5 2.49 2.24", "98 In3Zn 98 0.5 2.14 2.09", "99 In3Zn 99 0.6 1.71 1.71", "100 In3Zn 138 2.1 0.20 none", "101 In3Ga 101 1.4 1.64 1.64", "102 In2GaZn 141 1.5 0.82 1.19", "103 In2Ga 103 0.7 2.79 2.79", "104 In4 104 0.7 2.84 2.50", "105 In2GaZn 105 0.5 1.92 1.90", "106 InGaZn 159 1.6 1.92 2.36", "107 InGaZn2 107 0.8 1.02 0.98", "108 In4 108 0.4 1.55 1.55", "109 In2Zn2 109 1.3 1.17 1.05", "110 In3Zn 110 1.0 0.42 0.29", "111 InGaZn2 111 0.8 1.48 1.37", "112 In4 112 0.7 3.04 3.04", "113 In3Ga 113 0.7 1.91 1.79", "114 In3 114 0.8 0.73 0.73", "116 In2Zn2 116 0.5 1.96 1.96", "117 In4 117 0.7 1.47 1.47", "118 In3 118 0.6 1.97 1.97", "120 In3Zn 120 0.4 1.55 1.46", "121 In3Zn 121 0.8 1.42 1.42", "122 In2Ga 153 1.9 1.20 none", "123 In2Ga 117 1.6 1.64 1.90", "124 In4 124 1.4 1.61 1.43", "126 In3Zn 126 0.5 2.23 2.17", "127 In4 127 0.6 3.02 3.02", "129 In3Zn 129 0.4 2.23 2.23", "130 In2Ga 117 2.5 1.47 3.19", "131 In2Ga2 89 1.5 1.85 none", "132 In3Ga 132 1.3 0.26 0.20", "133 In3Zn 133 0.8 1.90 1.51", "134 In3 98 2.3 2.09 none", "135 In3Ga 135 0.6 3.22 3.22", "137 InGa2Zn 137 0.6 1.55 1.45", "138 In2Zn 138 1.2 0.28 0.00", "139 In4 139 0.8 1.36 1.34", "140 InGaZn 110 3.1 0.42 2.18", "141 In2Ga2 141 1.4 0.82 0.76", "142 In3Zn 142 1.1 2.50 2.50", "143 In3Ga 143 0.5 2.47 2.47", "144 In2Ga2 137 2.0 1.55 none", "145 InGa2 141 2.8 0.82 1.46", "146 In2Zn2 146 0.7 2.59 2.59", "147 In3 147 1.2 1.87 1.87", "148 In4 74 2.7 0.65 none", "149 In3Zn 149 1.0 2.24 2.24", "150 In4 150 0.3 2.38 2.38", "151 In4 167 1.7 1.21 none", "152 In2Ga 152 0.6 2.52 2.02", "153 In2GaZn 153 0.7 1.27 0.59", "154 InGa2Zn 141 2.9 0.82 2.64", "155 In4 155 0.9 2.31 2.26", "156 In4 156 1.1 0.47 0.23", "157 In3 157 0.7 1.01 0.81", "158 In4 158 1.0 2.13 2.13", "159 In3Ga 159 0.7 1.88 1.88", "160 In3Ga 160 0.8 1.87 1.87", "161 In2Ga 82 2.0 1.23 2.65", "162 In2GaZn 162 1.0 1.75 1.66", "163 In3Zn 138 1.8 0.59 0.72", "164 In2GaZn 164 0.6 2.10 1.21", "165 InGa2Zn 165 0.9 1.37 0.76", "166 In3Ga 87 2.4 0.67 1.19", "167 In3Zn 167 0.7 1.22 1.19", "168 In2GaZn 169 2.4 1.03 1.52", "169 In3Ga 169 0.7 1.09 1.02", "170 In3 170 0.5 2.07 1.70", "171 In4 171 0.9 2.80 2.65", "172 In3Zn 172 1.2 2.14 1.66", "173 In3Zn 173 0.6 2.02 2.02"], "after_a_plain_relaxation": {"mean_eV": 1.54, "standard_deviation_eV": 0.7, "mean_by_metals_eV": {"InGa2Zn": "1.25 at 3 sites", "InGaZn2": "1.36 at 3 sites", "In3Ga": "1.40 at 14 sites", "In2Ga2": "1.41 at 3 sites", "In2GaZn": "1.44 at 15 sites", "In3": "1.44 at 9 sites", "In3Zn": "1.59 at 18 sites", "In2Ga": "1.68 at 11 sites", "In2Zn2": "1.69 at 4 sites", "In4": "1.95 at 16 sites"}}}, "O_whose_plain_relaxation_failed_or_spanned_the_cell": {"In3Ga": 1}, "cell's_gap_eV": {"r²SCAN": 1.27, "HSE06": 2.29, "DD-PBE0": 3.04, "HISS": 3.21, "HSE06, relaxed": 2.35}, "lowest_at_charge_+2": [{"site": "O 138 (In2Zn)", "its_metals_in_the_perfect_film_(and_how_many_O_each_has)": "Zn at 1.89 Å (4 O), In at 2.09 Å (6 O), In at 2.14 Å (6 O)", "film's_change": {"furthest_move": "Zn by 1.82 Å", "move_over_0.5_Å": "2 Zn, 10 O, 2 In and 1 Ga", "bonds_broken": "4 In–O, 2 Ga–O and 3 Zn–O", "bonds_made": "5 In–O, 1 Ga–O and 6 Zn–O"}, "formation_energy_eV": {"r²SCAN": 1.1}, "notes": ["Here or in a minimum beside it the film itself has relaxed for good, for which 0.25 eV, from the search, was added to every method's energy."]}, {"site": "O 138 (In2Zn)", "its_metals_in_the_perfect_film_(and_how_many_O_each_has)": "Zn at 1.89 Å (4 O), In at 2.09 Å (6 O), In at 2.14 Å (6 O)", "film's_change": {"furthest_move": "Zn by 1.85 Å", "move_over_0.5_Å": "3 Zn, 10 O, 2 In and 1 Ga", "bonds_broken": "4 In–O, 2 Ga–O and 4 Zn–O", "bonds_made": "5 In–O, 1 Ga–O and 6 Zn–O"}, "formation_energy_eV": {"r²SCAN": 1.1}, "notes": ["Here or in a minimum beside it the film itself has relaxed for good, for which 0.25 eV, from the search, was added to every method's energy."]}, {"site": "O 138 (In2Zn)", "its_metals_in_the_perfect_film_(and_how_many_O_each_has)": "Zn at 1.89 Å (4 O), In at 2.09 Å (6 O), In at 2.14 Å (6 O)", "film's_change": {"furthest_move": "Zn by 1.83 Å", "move_over_0.5_Å": "2 Zn, 9 O, 2 In and 1 Ga", "bonds_broken": "5 In–O, 1 Ga–O and 3 Zn–O", "bonds_made": "4 In–O, 1 Ga–O and 6 Zn–O"}, "formation_energy_eV": {"r²SCAN": 1.1}, "notes": ["Here or in a minimum beside it the film itself has relaxed for good, for which 0.25 eV, from the search, was added to every method's energy."]}, {"site": "O 138 (In2Zn)", "its_metals_in_the_perfect_film_(and_how_many_O_each_has)": "Zn at 1.89 Å (4 O), In at 2.09 Å (6 O), In at 2.14 Å (6 O)", "film's_change": {"furthest_move": "O by 1.58 Å", "move_over_0.5_Å": "5 O, 3 Zn and 4 In", "bonds_broken": "3 In–O, 1 Ga–O and 5 Zn–O", "bonds_made": "4 In–O and 4 Zn–O"}, "atoms_within_3.5_Å_xyz": "O 0.09 -0.63 -1.71; Zn 1.50 -1.26 -0.57; In 0.70 1.75 1.31; O -0.82 2.49 0.21; In -2.08 -0.58 -1.53; O -2.69 -0.05 0.42; O -0.70 0.63 2.60; Zn 0.14 1.05 -2.73; O 1.56 -2.21 1.21; O 2.50 0.69 1.73; In -2.05 -0.99 2.23; O 3.08 -0.15 -0.87; O -1.60 -2.67 -0.77; O -1.71 1.44 -2.37; O 1.99 2.69 -0.10", "formation_energy_eV": {"r²SCAN": 1.2, "HSE06": 1.32, "DD-PBE0": 1.98, "HISS": 2.25, "HSE06, relaxed": 1.36}}], "lowest_at_charge_0,_from_222_starts": [{"site": "O 100 (In3Zn)", "trapped_electrons": {"of_the_highest_filled_level": "In with 4 O has 16% (and gains 0.56 e), In with 4 O has 14% (and gains 0.56 e)", "closest_of_those_metals": "In–In at 2.78 Å, against 3.37 in the perfect film"}, "film's_change": {"furthest_move": "O by 0.75 Å", "move_over_0.5_Å": "2 O", "bonds_broken": "2 In–O and 1 Ga–O", "bonds_made": "1 In–O and 2 Zn–O"}, "formation_energy_eV": {"r²SCAN": 2.78, "HSE06": 2.5, "DD-PBE0": 2.53, "HISS": 2.88, "HSE06, relaxed": 2.51}}, {"site": "O 115 (In3Ga)", "trapped_electrons": {"of_the_highest_filled_level": "In with 3 O has 29% (and gains 0.83 e), In with 4 O has 8% (and gains 0.21 e)", "closest_of_those_metals": "In–In at 3.05 Å, against 3.53 in the perfect film"}, "film's_change": {"furthest_move": "O by 0.84 Å", "move_over_0.5_Å": "2 O", "bonds_broken": "1 Ga–O", "bonds_made": "1 In–O and 1 Zn–O"}, "formation_energy_eV": {"r²SCAN": 3.0, "HSE06": 2.76, "DD-PBE0": 2.79, "HISS": 3.19, "HSE06, relaxed": 2.76}}], "level_(+2/0)_from_the_conduction_edge_eV": {"r²SCAN": 0.84, "HSE06": 0.77, "DD-PBE0": 0.46, "HISS": 0.6, "HSE06, relaxed": 0.75}, "methods_agree_on_its_sign": true, "notes": ["The defect was undone at 46 minima of charge +2, and gains of up to 0.25 eV were added back at 106 of all 489."], "run_times": ["rough r²SCAN relaxations of a search, in our DFT code, 93 runs (173 to 174 atoms): 46 to 703 s each on 8 vCPUs (AMD EPYC, Intel Xeon).", "relaxations with a learned potential, and not DFT, 2 runs (173 atoms): 88 to 94 s each on one shared H100.", "anneals by molecular dynamics, and relaxations with a learned potential, and not DFT, 2 runs (173 atoms): 338 to 379 s each on one shared H100.", "r²SCAN single points at the search's sites, with the search for lower states, in our DFT code, 7 runs (173 atoms): 23 to 119 s each on one H200.", "rough r²SCAN relaxations of a search, in our DFT code, 28 runs (173 atoms): 29 to 68 s each on one H200.", "r²SCAN relaxation and single point, in our DFT code, 8 runs (173 to 174 atoms): 12 to 22 s each on one H200.", "single points in HSE06, DD-PBE0, HISS, with the search for lower states, in our DFT code, 20 runs (173 to 174 atoms): 37 to 62 s each on one H200.", "HSE06 relaxation and single point, in our DFT code, 7 runs (173 to 174 atoms): 20 to 34 s each on one H200.", "single points in r²SCAN, HSE06, DD-PBE0, HISS, with the search for lower states, in our DFT code (174 atoms): 136 s on one H200.", "single points in HSE06, with the search for lower states, in our DFT code (174 atoms): 38 s on one H200.", "the whole cell's rough r²SCAN force constants, by finite differences, in our DFT code, 17 runs (173 atoms): 128 to 203 s each on one H200.", "HSE06 relaxation and single point, in our DFT code (173 atoms): 31 s on one H100.", "r²SCAN saddle search and single point, in our DFT code, 11 runs (173 atoms): 13 to 20 s each on one H200.", "HSE06 saddle search and single point, in our DFT code, 12 runs (173 atoms): 29 to 41 s each on one H200.", "r²SCAN saddle search and single point, in our DFT code (173 atoms): 29 s on one H100.", "the molecule O₂ in each method, in our DFT code (2 atoms): 58 s on one H200.", "r²SCAN saddle search and single point, in our DFT code (173 atoms): 224 s on 8 vCPUs (AMD EPYC).", "single points in HSE06, DD-PBE0, HISS, with the search for lower states, in our DFT code (173 atoms): 42 s on one H100.", "the whole cell's rough r²SCAN force constants, by finite differences, in our DFT code (173 atoms): 175 s on one H100."]}